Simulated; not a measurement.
{"formula": "La2Si", "space_group": "C2/m", "property": "electric field gradients and quadrupole couplings", "method": {"name": "r²SCAN", "program": "dft", "known_error": "These runs use the DFT code's usual PAW data, as the ground state did."}, "notes": ["The gradients are for atoms at rest. Vzz is the tensor's principal value of largest size. A coupling is the size of eQVzz/h, for the isotope's tabulated quadrupole moment Q (Stone, IAEA, INDC(NDS)-0833, 2021). A site's number counts its element's sites in the structure's order.", "The gradients are those of the magnetic state, whose order, uneven filling of the orbitals or slight distortion can give a site a gradient or an asymmetry that the structure's symmetry forbids. Where it makes a site's atoms differ, the largest is given. An NQR line leaves out the hyperfine field of that order, which would split it."], "caution": "Some of these results are doubtful; see the notes after them.", "values": {"sites": {"La1": {"Vzz_1e21_V_per_m2": 7.85, "asymmetry": 0.33, "Vzz_axis": "at 64° to its shortest bond (to Si)", "isotope": "139La", "quadrupole_coupling_size_MHz": 39.1, "highest_NQR_line_MHz": 8.29}, "La2": {"Vzz_1e21_V_per_m2": 15.8, "asymmetry": 0.27, "Vzz_axis": "along a", "isotope": "139La", "quadrupole_coupling_size_MHz": 78.5, "highest_NQR_line_MHz": 16.7}, "Si": {"Vzz_1e21_V_per_m2": 2.59, "asymmetry": 0.64}}}, "structure": {"cell": {"a": 11.888, "b": 4.395, "c": 8.819, "beta": 127.52}, "sites": [["La", "4i", 0.0808, 0, 0.3623], ["La", "4i", 0.3282, 0, 0.9341], ["Si", "4i", 0.3792, 0, 0.3515]], "relaxed_in": "r²SCAN", "starting_structure": "a calculated one from the Alexandria database"}, "ground_state": {"method": "r²SCAN", "program": "dft", "energy_above_hull_meV_per_atom": 35, "magnetic_order": "antiferromagnetic"}, "notes_on_the_results": {"notes": ["At Si, a coarser mesh of k-points may change the gradient by up to a quarter, or by 0.04 × 10²¹ V/m² where it is small.", "The remaining notes are on the crystal's structure and ground state.", "Another structure of this formula, one from Alexandria in space group P-62m, lies 29 meV per atom below the crystal.", "Only some starts reach its moments, and DFT often gives such a metal moments that the real one lacks, so this one's may not be real."]}, "run_times": {"this_property": ["r²SCAN single point with electric field gradients (12 atoms, 576 k-points, spin-polarised): 3.7 min on 16 vCPUs (Intel Xeon).", "r²SCAN single point with electric field gradients on a coarser k-mesh as a check (12 atoms, 288 k-points, spin-polarised): 3.1 min on 16 vCPUs (Intel Xeon).", "Together these used 1.8 vCPU-hours."]}}